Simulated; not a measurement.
{"formula": "Sr3B2S6", "space_group": "C2/c", "property": "point defect", "of": {"defect": "interstitial S"}, "method": {"name": "r²SCAN supercell at one k-point, searched from several starting structures in PBEsol, corrected for its size, and set against HSE06's band edges", "program": "VASP 6.6.1, with our DFT code for the band edges and the permittivity, and pydefect 0.10.1 for the correction"}, "notes": ["Charges from 0 to −2 were calculated, in a supercell of 66 atoms whose images lie 10.2 Å apart. There, at one mean-value k-point, away from Γ, VASP relaxed nine defect structures with PBEsol, and then, with r²SCAN, the best at each charge that the defect held. A relaxation stops, often at its first step in the second functional, once it is predicted to gain under 4 meV more in the first or 8 meV in the second, and that gain is counted. One that runs out of steps may have up to 50 meV left. The size correction (after Kumagai and Oba) uses a static permittivity of 8.8 to 9.2 by axis.", "Only its likeliest places were calculated, so a lower one may have been missed. Only the nearest neighbours are listed, so longer bonds may be left out. HSE06 often makes so wide a gap too narrow, by a few tenths of an eV or, in the widest, by over 2 eV, so levels may lie further from one edge or both than is given, and one just inside the true gap may be missed. The edges' error also passes into the formation energies of charged states, and of those with a shallow or localised carrier.", "The remaining notes are on the crystal's structure and ground state.", "The gap in r²SCAN is typically 20 to 30% too narrow, by our tests."], "structure": {"cell": {"a": 10.241, "b": 6.646, "c": 15.512, "beta": 102.3}, "sites": [["Sr", "4e", 0, 0.0192, 0.25], ["Sr", "8f", 0.1628, 0.4862, 0.5868], ["B", "8f", 0.1386, 0.3967, 0.8649], ["S", "8f", 0.0744, 0.2027, 0.9294], ["S", "8f", 0.111, 0.3416, 0.3923], ["S", "8f", 0.2218, 0.3069, 0.7801]], "relaxed_in": "r²SCAN", "starting_structure": "a measured one from the Crystallography Open Database"}, "values": {"host_band_gap_eV": 3.3, "stable_charges": [0, -2], "further_charges_may_be_stable": true, "transition_levels": [{"charges": "0/-2", "above_valence_band_eV": 1.79, "below_conduction_band_eV": 1.51}], "formation_energy_with_fermi_level_at_valence_band_top_eV": {"0": 0.9, "-2": 4.48}, "formation_energy_with_fermi_level_in_mid_gap_eV": 0.9, "growth_for_these_energies": {"favours_the_defect": "most", "chemical_potentials_from_elements_at_0_K_eV": {"S": 0.0}, "in_equilibrium_with": ["elemental S"]}, "opposite_growth": {"chemical_potentials_from_elements_at_0_K_eV": {"S": -0.84}, "in_equilibrium_with": ["solid SrS from the Materials Project", "solid B₆S from our own calculations"], "adds_to_formation_energy_eV": 0.84}}, "ground_state": {"method": "r²SCAN", "program": "our DFT code", "energy_above_hull_meV_per_atom": 0, "magnetic_order": "none"}, "notes_on_the_results": {"notes": ["Aligned by the mean electrostatic potential, HSE06's valence-band top lies 0.43 eV below r²SCAN's, and its conduction-band bottom 0.20 eV above r²SCAN's, whose gap is 2.67 eV with the supercell's settings. Unless it is said below, a deep level stays put while those edges move, so its depth changes by that edge's shift.", "The level (0/−2) takes more than one electron at once (negative U), and there the charge −1 lies 0.36 eV higher with its hole self-trapped (and its self-interaction taken out).", "At a charge of −2, it has 1 B at 1.89 Å, and one S atom has moved 1.5 Å away from it. At a charge of 0, it has 1 B at 1.95 Å and 1 S at 2.07 Å, and one S atom has moved 0.9 Å away from it.", "The following capture's numbers are only for information, and aren't settled, since one of its two states is never stable. At a charge of −1 the defect can capture an electron from the conduction-band bottom, which frees 1.87 eV. The atoms then move, by 5.6 amu^½ Å in mass-weighted distance, and give 0.94 eV to phonons, so the emission peaks at 0.92 eV. Of that relaxation, 0.21 eV is the correction for the cell's size, mostly for the ions' polarisation beyond it. The motion and its forces are only those within the cell. By the forces that set off that motion, the phonons' mean energy is 42 meV, and so the Huang–Rhys factor is 22. That makes the band 0.47 eV wide at half its height in the cold, and 0.57 eV at 300 K. The two states' parabolas cross 0.22 eV up, which is the classical barrier to capture without light. Any error in HSE06's gap passes into these energies. This capture is at the level (−1/−2), 1.44 eV above the valence-band top and 1.87 eV below the conduction-band bottom. That isn't among the levels above, since the state at a charge of −1 misses being stable by 0.36 eV where it comes nearest. In that state the hole traps itself. It is shared by two S, which close from 3.05 to 2.66 Å and hold 43% and 22% of its orbital. Another bond of 2.00 Å, between one B and one S, lengthens by 0.25 Å.", "No run was made at a positive charge, since the search stops where PBEsol shows no level of the defect's own for more holes, so such a state isn't ruled out.", "With the Fermi level at the valence-band top, the formation energy is 3.05 eV at a charge of −1. By these runs that charge is never stable.", "With the Fermi level less than 1.06 eV below the conduction-band bottom its energy is below zero, so it would form until it had pushed the Fermi level back."], "on_the_method": {"known_error": "This sort of defect wasn't checked systematically, but donors' levels deeper than 0.1 eV were 0.4 eV from measured ones on average, and anion vacancies' 0.6 eV; formation energies were 0.5 eV off for Schottky and Frenkel pairs, nearly all in halides, and a like calculation of neutral oxygen vacancies was 0.8 eV off."}}, "run_times": {"this_property": ["Our DFT code, r²SCAN single point (22 atoms, 24 k-points): 12 s on 4 vCPUs (AMD EPYC).", "Our DFT code, HSE06 single point with band energies (22 atoms, 30 k-points, bands at 4 k-points): 2.3 min on 32 vCPUs (AMD EPYC).", "Our DFT code, r²SCAN single point with band energies (22 atoms, 36 k-points, bands at 4 k-points): 18 s on 4 vCPUs (AMD EPYC).", "Our DFT code, r²SCAN DFPT Γ-point phonons, permittivity and Born charges with their ground state (22 atoms, 32 k-points, further k-points of its own for the field's response): 81 s on 16 vCPUs (AMD EPYC).", "pydefect, finite-size charge corrections, 15 runs: 2 to 5 s each on 4 vCPUs (AMD EPYC), summing to 45 s.", "Its runs, timed or not, include those on the perfect crystal, and any on an element, but not those behind its hull of competing phases."]}}